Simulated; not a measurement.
{"formula": "Rb2SrThO4", "space_group": "P2/m", "property": "refractive index and optical absorption", "method": {"name": "r²SCAN by independent particles, moved to HSE06's gap, without excitons, local fields, phonons or spin–orbit coupling", "program": "dft", "known_error": "In our tests on 54 crystals with direct gaps over 1.2 eV, it missed the refractive index measured below the gap by 3% on average, while Abbe numbers were about a quarter too high, and absorption near the edge was often only half the measured."}, "notes": ["The remaining notes are on the crystal's structure and ground state.", "The gap in r²SCAN is typically 20 to 30% too narrow, by our tests.", "With spin–orbit coupling a gap in r²SCAN is usually too narrow, so it needn't be nearer the real one than the gap without."], "caution": "Some of these results are doubtful; see the notes after them.", "structure": {"cell": {"a": 6.417, "b": 3.723, "c": 6.887, "beta": 108.28}, "sites": [["Rb", "1a", 0, 0, 0], ["Rb", "1e", 0.5, 0.5, 0], ["Sr", "1f", 0, 0.5, 0.5], ["Th", "1g", 0.5, 0, 0.5], ["O", "2m", 0.2577, 0, 0.6813], ["O", "2n", 0.2925, 0.5, 0.3164]], "relaxed_in": "r²SCAN", "starting_structure": "a calculated one from the Alexandria database"}, "values": {"refractive_index_at_long_wavelengths": 1.8, "electronic_permittivity": 3.25, "refractive_index_at_589_nm": 1.83, "refractive_index_at_589_nm_by_polarisation": {"at 37° from c": 1.79, "along b": 1.84, "at 19° from a": 1.86}, "birefringence_at_long_wavelengths": 0.068, "birefringence_at_589_nm": 0.073, "abbe_number": 39, "onset_of_direct_absorption_at_1_per_μm_eV": 4.84, "onset_above_band_gap_eV": 0.34, "onset_of_direct_absorption_at_10_per_μm_eV": 5.7, "direct_absorption_at_589_nm_per_μm": 0, "efficiency_of_an_ideal_solar_cell_0.5_μm_thick_by_direct_absorption_percent": 0.0}, "ground_state": {"method": "r²SCAN", "program": "dft", "energy_above_hull_meV_per_atom": 0, "magnetic_order": "none"}, "notes_on_the_results": {"notes": ["Every transition is moved up by 0.88 eV, which makes the least direct gap 4.50 eV, as in HSE06. That is also its band gap.", "The transition across r²SCAN's least direct gap, at Γ, is weak: its Kane energy 2|p|²/m is 0.42 eV, as a mean over polarisations. The first transition at that point whose mean Kane energy is 1 eV or more lies 1.04 eV higher.", "Direct absorption that is under 1 per μm, but can still matter in a thick piece, begins at the least direct gap of 4.50 eV.", "Some polarisation reaches 1 per μm at 4.57 eV, and at 5.11 eV all of them do, a spread of 0.53 eV. The first polarisation lies at 25° from a and the last at 39° from c, 86° apart.", "Up to 12 eV, the mean ε₂, smoothed by 0.1 eV, has a peak of 4.0 at 8.5 eV.", "Spin–orbit coupling, which is left out, narrows the least direct gap by 0.11 eV, and may move the onsets by as much.", "The onsets share the error of HSE06's gap. In our tests on crystals other than halides to which it gave 4 to 6 eV, HSE06 missed 14 measured band gaps by 0.4 eV on average, nearly always too narrow, and 28 edges of absorption by as much, either way."]}, "run_times": {"this_property": ["HSE06 single point with band energies (8 atoms, 45 k-points, bands at 7 k-points): 9 s on 16 vCPUs (AMD EPYC).", "r²SCAN single point with independent-particle optics (8 atoms, 120 k-points, 60-point k-mesh for the optics, 80 bands, k·p interpolation between the k-points): 40 s on 4 vCPUs (Intel Xeon).", "r²SCAN single point with independent-particle optics (8 atoms, 120 k-points, 1 k-point for the optics, 34 empty bands): 16 s on 4 vCPUs (Intel Xeon).", "Together these used 6.1 vCPU-minutes."]}}